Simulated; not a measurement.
{"defect": "a vacancy of O", "passivant": "2 H", "place": "2.6 Å into the amorphous Al₂O₃ from interface 1, amorphous Al₂O₃ under amorphous SiO₂", "stack": "amorphous Al₂O₃ on amorphous SiO₂", "series": ["the passivants of one O vacancy (at O194, a vacancy of O) in a stack of amorphous Al₂O₃ on amorphous SiO₂, by the passivant", "2 H at the O vacancy of amorphous Al₂O₃ in a stack of amorphous Al₂O₃ on amorphous SiO₂, by its depth at interface 1, amorphous Al₂O₃ under amorphous SiO₂"], "model": "The clean cell has 235 atoms and is 11.0 × 11.0 Å in the plane. It repeats 11 Å of amorphous Al₂O₃ and 13 Å of amorphous SiO₂, with no vacuum. The periodic stack has 11 Å of amorphous Al₂O₃ and 13 Å of amorphous SiO₂, with two abrupt interfaces and no hydrogen. Both glasses were melted and quenched together, with walls to keep their cations from mixing, on the learned potential NEP89, and then annealed on the learned potential PET-MAD, while a restraint kept the layers from polarising along the normal. This one was chosen from 8 that r²SCAN relaxed, by their energies, gaps, built-in fields and odd coordinations. r²SCAN aged it by keeping whichever of 140 local disturbances lowered it, and relaxed its atoms and its period at a fixed area. It is one model of many possible local structures.", "method": "Plane-wave PAW DFT in our DFT code, with waves that fade out about a cutoff of 510 eV and end at 561, the one k-point (¼, ¼, ¼) and 0.01 eV of Gaussian smearing. The meta-GGA r²SCAN and the screened hybrid HSE06 each relaxed all the atoms, at a fixed lattice. The learned potential PET-MAD, which knows no charge, relaxed 96 starts of the bare defect and 134 with the passivant, and proposed their forms. Rough neutral single points, and then the relaxed states' orbitals, suggested which charges could be stable with the Fermi level between about -0.3 and 5.7 eV on HSE06's scale below. No charge past ±4 was tried, nor past ±2 in a cell that differs from the clean one only by an O atom or an added H. r²SCAN relaxed the likeliest forms, and any that were built by rule, with the charge +2, +1, 0, −1 or −2 when bare and +4, +3, +2, +1 or 0 with the passivant. In each charge that the bare defect or the passivated one held, it also relaxed any new form among the lowest two that another learned potential found from those forms and 32 or more distortions. For the bare and the passivated defect that search had two rounds, whose starts and forms are counted together, repeats included. The second had more and other distortions, and handed up to twice as many forms to r²SCAN. HSE06 relaxed the lowest of them, and further starts. Each charge's lowest state was then solved again with a free spin and a search for lower electronic states. A charge counts only if it stays at the defect, and its periodic images are removed by this study's own solution of Komsa and Pasquarello's model for layered dielectrics. The single points are only of the charges that HSE06 holds. So small a cell can't show a shallow level. A layer's band edges are calculated apart, in the same functional on a k-mesh, and lined up by the potential at its inner atoms. They are the bulk material's, and lack a thin layer's confinement, though a monolayer's are those of the lone sheet. A crystal's have r²SCAN's shift from spin–orbit coupling, which nothing else has, and a glass's lie in the tails of its bands. No energy has vibrations or temperature.", "known_errors": "Against 10 measured activation energies of H₂'s reaction with dangling bonds and of the H's loss, with zero-point terms, HSE06 was 0.35 eV off on average (16% of their size). That missed our marks, but beat predicting no change between like cases. The others' mean misses were: HISS 0.36 eV (17%), r²SCAN 0.39 eV (18%). At the Si and Ge of a channel, its barriers counted from H₂ in the gas were on average 0.33 eV too low (21%), and its energies to free an H atom 0.48 eV too high (18%). Some of the measured barriers count from H₂ dissolved in the oxide, which could move that first error by 0.1 eV (6%) either way. Those are all in Si, SiGe, SiC or SiO₂, and no other material's, passivant's or step's energy was checked. r²SCAN's anharmonic X–H stretches were on average 2.6% from 12 measured ones, some of them on free surfaces. That failed our check, as it did no better between like cases than predicting no change. Against 10 measured levels of dangling bonds at Si and SiC under SiO₂, HSE06 was 0.58 eV off on average (28% of the gap). That failed our check, as it did no better between like cases than predicting no change. On Si its +1/0 levels were on average 0.31 eV too low (28%), and its 0/−1 levels 0.13 eV too high (12%). On SiC those of a C adatom over a second-layer C, which may not be the measured centre, were 2.01 eV too high (62%). Against 46 measured levels of main-group defects in bulk crystals, placed in the middle of such stacks' channels, HSE06 gave a value for 43, and was 0.13 eV off on average (7% of the gap). That missed our marks, but beat predicting no change between like cases. Against 24 measured levels of transition metals placed likewise, HSE06 was 0.18 eV off on average (13% of the gap). That passed our check. Against 9 measured levels in insulators, which are less surely assigned, HSE06 gave a value for 7, and was 0.54 eV off on average (8% of the insulator's calculated gap), mostly too low. That missed our marks, but beat predicting no change between like cases. Against 36 measured valence offsets at insulators, HSE06 was 0.73 eV off on average (36% of their size), mostly too low. That missed our marks, but beat predicting no change between like cases. HSE06's isotropic hyperfine couplings were a median of 22% from 9 measured ones. That missed our marks, but beat predicting no change between like cases. A 4×4 k-mesh moved r²SCAN's formation energies of seven defects by up to 0.03 eV (about 1%) in a stack on Si that is 12 Å wide, and a Si vacancy's by 0.18 eV (about 5%) in one of 11 Å. The search for forms had one round unless the method says two, and it can miss a lower one, above all in a glass. After one round, a harder search put some charge over 0.1 eV lower in r²SCAN in 18 of 70 random defects, by 0.55 eV on average (19% of those formation energies) and up to 1.3. After two, a third round did so in 8 of 50 others, by 0.47 eV on average (23% of those formation energies) and up to 1.0. A state with fewer than two unpaired electrons had our DFT code's light search for lower electronic states, and its standard one lowered none of 180 such states. In 139 defects, VASP's r²SCAN levels on the same structures differed by 0.02 eV on average (0.8% of the first layer's HSE06 gap). In 73 cases drawn at random, a wider search from another seed found a passivated form over 0.1 eV lower in r²SCAN for 21, by up to 3.44 eV (74% of its binding energy). In 69 cases, VASP's r²SCAN binding energy on the same structures differed by 0.03 eV on average (0.5%).", "notes": ["In HSE06's charge +4 the passivant has left the vacancy's neighbours, and bonds only to O72 and O224. That charge's energies and levels are those of the open vacancy with the passivant beside it.", "In HSE06's charge +3 the passivant has left the vacancy's neighbours, and bonds only to O72 and O224. That charge's energies and levels are those of the open vacancy with the passivant beside it.", "In HSE06's charge +2 the added atoms are a molecule, H₂, with no bond to the stack. So they don't passivate it, and their binding energy is that molecule's own bond, less the cost of its place there.", "In HSE06's charge +1 the added atoms are a molecule, H₂, with no bond to the stack. So they don't passivate it, and their binding energy is that molecule's own bond, less the cost of its place there.", "The lone interstitial: In HSE06's charge +1 it brings the new bonds Al15–O217 and O175–H236. In HSE06's charge −1 it brings the new bonds Al32–H236 and Al44–H236.", "Bare: In r²SCAN charge +2 lies 0.91 eV lower, by its relaxation alone, once the defect has moved to a site nearby, which isn't counted here.", "Bare: No vacancy was annealed. An ionic glass can close up around an ionised one, so charge +2 may reach lower forms, which would raise its levels. In two bulk cells of amorphous IGZO, anneals gained 0.5 to 0.9 eV, though much of that may have been the glass's own ageing.", "Bare: A level within about 1 eV of an edge of amorphous Al₂O₃ may be that of a carrier which the glass traps by itself, beside the defect.", "Bare: At a level outside the gap of amorphous Al₂O₃, one of the two charges would in time give its carrier to those bands. It stays at the defect here, since this thin cell's gap is wider or its own atoms hold it.", "With the passivant: In HSE06 these atoms have left their sites in the clean stack, by up to 1.7 Å: in charge +2, Al13 and O188. The energies and levels of such a charge include that rearrangement.", "With the passivant: In HSE06's charge +2 the stack has rebonded well beyond the defect, and an atom over 5 Å away has moved by over 1 Å. Its energy and levels include that rearrangement.", "With the passivant: In HSE06 the far atoms' potential fits the model of charge +4 poorly, so its correction is less sure.", "The interstitial H that some binding energies count from isn't at the named place in every charge. In HSE06 its charge +1 lies 4.7 Å into the amorphous Al₂O₃ and its charge −1 lies 3.7 Å into the amorphous Al₂O₃."], "conventions": "Edges, levels and orbitals count from each functional's own valence edge of amorphous Al₂O₃, where that layer comes nearest to the bare defect, though a lone interstitial inside that layer counts from the edge at its own place. A built-in field makes that edge vary with depth, which moves any energy that changes the charge. A binding energy is what it takes to remove the passivant, and a reaction energy is negative where passivation gives energy off. An energy at an edge or at mid-gap has the Fermi level there in amorphous Al₂O₃, and each defect in its lowest held charge. Atoms keep their numbers in the clean stack, added ones follow those, and z runs across the layers. Each near atom is at its periodic image nearest the defect, so a bond may cross the cell's edge. An IAO charge is an atom's charge in our DFT code's intrinsic atomic orbitals.", "band_edges_eV": {"HSE06": {"amorphous Al₂O₃": {"valence": 0.0, "conduction": 5.44}, "amorphous SiO₂": {"valence": -0.52, "conduction": 6.95}}, "HISS": {"amorphous Al₂O₃": {"valence": 0.0, "conduction": 6.51}, "amorphous SiO₂": {"valence": -0.51, "conduction": 8.03}}, "TASK": {"amorphous Al₂O₃": {"valence": 0.0, "conduction": 6.12}, "amorphous SiO₂": {"valence": -0.52, "conduction": 7.98}}, "r²SCAN": {"amorphous Al₂O₃": {"valence": 0.0, "conduction": 4.37}, "amorphous SiO₂": {"valence": -0.51, "conduction": 5.85}}}, "binding_energy_eV": {"against 2 free H atoms": {"with both in charge +1": {"HSE06": 3.86, "HISS": 3.89, "r²SCAN": 4.09}, "with both in charge 0": {"HISS": 6.18, "r²SCAN": 6.23}, "at the conduction edge": {"r²SCAN": 6.23}}, "against 2 separate atoms of interstitial H, as found at one place 2.1 Å into the amorphous Al₂O₃": {"at the conduction edge, where HSE06 gives that the charge −1": {"r²SCAN": 0.02}}}, "effect on the gap of amorphous Al₂O₃": {"bare, it has a deep level in the gap; with the passivant, it has a deep level in the gap, but in charge +4 the passivant has left the vacancy": ["HSE06", "HISS", "TASK", "r²SCAN"]}, "lowest_held_charges_as_the_Fermi_level_rises_through_that_gap": {"passivated": {"HSE06": ["+4", "+2", "0"], "HISS": ["+4", "+2", "0"], "TASK": ["+4", "+2", "0"], "r²SCAN": ["+4", "+2", "0"]}}, "charge_transition_levels_eV": {"bare": {"+1/0": {"HSE06": 3.88, "HISS": 4.68, "TASK": 3.44, "r²SCAN": 3.11}, "0/−1, which are never the lowest together in HSE06": {"HSE06": 5.98, "HISS": 6.83, "TASK": 5.39, "r²SCAN": 5.05}, "0/−2": {"HSE06": 5.45, "HISS": 6.33, "TASK": 5.0, "r²SCAN": 4.59}, "−1/−2, which are never the lowest together in HSE06": {"HSE06": 4.93, "HISS": 5.84, "TASK": 4.61, "r²SCAN": 4.14}}, "passivated": {"+4/+3, which are never the lowest together in HSE06": {"HSE06": 3.41, "HISS": 4.23, "TASK": 2.86, "r²SCAN": 2.45}, "+4/+2": {"HSE06": 1.77, "HISS": 2.48, "TASK": 0.75, "r²SCAN": 0.8}, "+3/+2, which are never the lowest together in HSE06": {"HSE06": 0.13, "HISS": 0.73, "TASK": -1.37, "r²SCAN": -0.85}, "+2/+1, which are never the lowest together in HSE06": {"HSE06": 4.66, "HISS": 5.24, "TASK": 4.34, "r²SCAN": 3.71}, "+2/0": {"HSE06": 3.21, "HISS": 3.81, "TASK": 2.71, "r²SCAN": 2.34}, "+1/0, which are never the lowest together in HSE06": {"HSE06": 1.76, "HISS": 2.39, "TASK": 1.08, "r²SCAN": 0.96}}}, "agreement_of_the_functionals": {"spread_of_the_binding_energy_at_mid-gap": "0.09 eV, or 2% of HSE06's binding energy", "all_give_the_reaction_with_the_elements_one_sign": true}, "bare_at_mid-gap_in_HSE06": [{"charge": "+2", "net_spin_moment_mu_B": 0, "atoms": [{"atom": "Al13", "bonds_angstrom": {"O224": 1.692, "O218": 1.696, "O96": 1.709}, "bond_angles_degrees": [97.6, 118.1, 121.8], "iao_charge": 1.48, "iao_charge_in_the_clean_stack": 1.37}, {"atom": "Al2", "bonds_angstrom": {"O54": 1.736, "O112": 1.759, "O62": 1.784, "O110": 1.848}, "bond_angles_degrees": [97.5, 100.1, 103.8, 112.4, 112.9, 129.9], "iao_charge": 1.37, "iao_charge_in_the_clean_stack": 1.37}, {"atom": "Al30", "bonds_angstrom": {"O177": 1.729, "O175": 1.781, "O60": 1.792, "O96": 1.831}, "bond_angles_degrees": [95.2, 96.4, 109.5, 112.7, 119.2, 124.2], "iao_charge": 1.36, "iao_charge_in_the_clean_stack": 1.33}], "distances_across_the_defect_angstrom": {"Al13–Al30": 3.19, "Al13–Al2": 4.38, "Al2–Al30": 4.97}, "new_bonds_angstrom": {"Al18–O92": 2.08}, "largest_move_of_a_host_atom_angstrom": {"within 5 Å": 1.16, "beyond": 0.24}, "localised_orbitals": [{"eV": 3.69, "spin": "both", "filling": 0.0, "share_on_the_near_atoms": 0.77, "largest_shares": {"Al13": 0.49, "O96": 0.07}}], "included_correction_for_periodic_images_eV": 0.56}], "passivated_in_HSE06": [{"charge": "+4", "net_spin_moment_mu_B": 0, "atoms": [{"atom": "H236", "bonds_angstrom": {"O72": 0.965}, "iao_charge": 0.39}, {"atom": "H237", "bonds_angstrom": {"O224": 0.982}, "iao_charge": 0.42}, {"atom": "Al13", "bonds_angstrom": {"O178": 1.682, "O218": 1.781, "O96": 1.792, "O224": 1.8}, "bond_angles_degrees": [92.3, 99.0, 101.2, 110.1, 112.7, 135.8], "iao_charge": 1.37, "iao_charge_in_the_clean_stack": 1.37}, {"atom": "Al2", "bonds_angstrom": {"O112": 1.742, "O54": 1.743, "O62": 1.811, "O110": 1.818}, "bond_angles_degrees": [94.1, 98.7, 104.6, 111.3, 114.1, 133.8], "iao_charge": 1.38, "iao_charge_in_the_clean_stack": 1.37}, {"atom": "Al30", "bonds_angstrom": {"O175": 1.76, "O177": 1.769, "O60": 1.772, "O96": 1.841}, "bond_angles_degrees": [96.0, 108.0, 110.5, 111.0, 112.3, 118.2], "iao_charge": 1.35, "iao_charge_in_the_clean_stack": 1.33}, {"atom": "Al4", "bonds_angstrom": {"O171": 1.669, "O218": 1.765, "O196": 1.837, "O207": 1.88}, "bond_angles_degrees": [81.5, 105.5, 106.5, 109.0, 121.7, 123.9], "iao_charge": 1.41, "iao_charge_in_the_clean_stack": 1.36}, {"atom": "O178", "bonds_angstrom": {"Al13": 1.682, "Al52": 1.709}, "bond_angles_degrees": [171.9], "iao_charge_in_the_clean_stack": -0.91}, {"atom": "O224", "bonds_angstrom": {"H237": 0.982, "Si162": 1.714, "Al13": 1.8}, "bond_angles_degrees": [107.1, 108.7, 141.1], "iao_charge": -0.77, "iao_charge_in_the_clean_stack": -0.9}], "distances_across_the_defect_angstrom": {"Al13–Al30": 3.35, "Al13–Al2": 4.33, "Al2–Al30": 4.98}, "new_bonds_angstrom": {"Al2–O110": 1.82, "Al4–O196": 1.84, "Al13–O178": 1.68, "Al16–O123": 2.06, "Al18–O92": 2.0, "Al36–O89": 1.92, "O72–H236": 0.97, "O224–H237": 0.98}, "broken_bonds_angstrom": {"Al4–O178": 3.31, "Al4–O224": 2.82, "Al8–O178": 3.2, "Al36–O175": 3.07, "Al47–O116": 2.84}, "largest_move_of_a_host_atom_angstrom": {"within 5 Å": 1.25}, "included_correction_for_periodic_images_eV": 1.71}, {"charge": "+3", "net_spin_moment_mu_B": 1, "atoms": [{"atom": "H236", "bonds_angstrom": {"O72": 0.984}, "iao_charge": 0.37}, {"atom": "H237", "bonds_angstrom": {"O224": 0.979}, "iao_charge": 0.41}, {"atom": "Al13", "bonds_angstrom": {"O218": 1.832, "O224": 1.883, "O178": 1.988, "O96": 2.064}, "bond_angles_degrees": [86.3, 91.9, 93.3, 93.4, 97.9, 168.7], "iao_charge": 0.95, "iao_charge_in_the_clean_stack": 1.37}, {"atom": "Al2", "bonds_angstrom": {"O54": 1.744, "O112": 1.748, "O62": 1.801, "O110": 1.837}, "bond_angles_degrees": [96.0, 101.3, 102.4, 111.0, 113.0, 133.0], "iao_charge": 1.37, "iao_charge_in_the_clean_stack": 1.37}, {"atom": "Al30", "bonds_angstrom": {"O177": 1.774, "O60": 1.795, "O175": 1.796, "O96": 1.807}, "bond_angles_degrees": [94.6, 107.4, 110.8, 112.5, 113.8, 116.8], "iao_charge": 1.34, "iao_charge_in_the_clean_stack": 1.33}, {"atom": "Al4", "bonds_angstrom": {"O171": 1.674, "O218": 1.757, "O207": 1.824, "O196": 1.875}, "bond_angles_degrees": [80.0, 104.9, 106.3, 110.4, 118.4, 126.6], "iao_charge": 1.4, "iao_charge_in_the_clean_stack": 1.36}, {"atom": "O178", "bonds_angstrom": {"Al52": 1.75, "Al8": 1.973, "Al13": 1.988}, "bond_angles_degrees": [90.2, 126.9, 133.1], "iao_charge": -0.9, "iao_charge_in_the_clean_stack": -0.91}, {"atom": "O224", "bonds_angstrom": {"H237": 0.979, "Si162": 1.736, "Al13": 1.883}, "bond_angles_degrees": [106.4, 108.3, 144.7], "iao_charge": -0.76, "iao_charge_in_the_clean_stack": -0.9}], "distances_across_the_defect_angstrom": {"Al13–Al30": 3.47, "Al13–Al2": 4.18, "Al2–Al30": 4.9}, "new_bonds_angstrom": {"Al2–O110": 1.84, "Al4–O196": 1.88, "Al13–O178": 1.99, "Al16–O123": 2.06, "Al18–O92": 2.02, "Al36–O89": 1.97, "O72–H236": 0.98, "O224–H237": 0.98}, "broken_bonds_angstrom": {"Al4–O178": 2.98, "Al4–O224": 2.87, "Al36–O175": 3.12}, "largest_move_of_a_host_atom_angstrom": {"within 5 Å": 1.2, "beyond": 0.29}, "hirshfeld_spins": {"Al13": 0.48, "O96": 0.08}, "hyperfine_couplings_MHz": [{"atom": "Al13", "isotope": "Al-27", "isotropic": 1246.4, "principal_values": [1213.0, 1214.7, 1311.6]}, {"atom": "O96", "isotope": "O-17", "isotropic": -130.8, "principal_values": [-149.6, -121.9, -121.0]}, {"atom": "O178", "isotope": "O-17", "isotropic": -82.4, "principal_values": [-98.3, -75.0, -74.0]}, {"atom": "O218", "isotope": "O-17", "isotropic": -33.0, "principal_values": [-38.6, -30.3, -30.2]}], "localised_orbitals": [{"eV": 1.95, "spin": "up", "filling": 1.0, "share_on_the_near_atoms": 0.88, "largest_shares": {"Al13": 0.44, "H236": 0.14, "O96": 0.09, "O178": 0.08}}, {"eV": 4.23, "spin": "down", "filling": 0.0, "share_on_the_near_atoms": 0.65, "largest_shares": {"Al13": 0.26, "H236": 0.1, "O96": 0.06, "O178": 0.05}}]}, {"charge": "+2", "net_spin_moment_mu_B": 0, "atoms": [{"atom": "H236", "bonds_angstrom": {"H237": 0.752}, "iao_charge": 0.07}, {"atom": "H237", "bonds_angstrom": {"H236": 0.752}, "iao_charge": 0.02}, {"atom": "Al13", "bonds_angstrom": {"O128": 1.754, "O218": 1.775, "O224": 1.796, "O96": 1.83, "O98": 2.253}, "iao_charge": 1.35, "iao_charge_in_the_clean_stack": 1.37}, {"atom": "Al2", "bonds_angstrom": {"O112": 1.832, "O110": 1.839, "O62": 1.843, "O54": 1.856, "O166": 2.11}, "iao_charge": 1.3, "iao_charge_in_the_clean_stack": 1.37}, {"atom": "Al30", "bonds_angstrom": {"O175": 1.753, "O177": 1.761, "O60": 1.793, "O96": 1.81}, "bond_angles_degrees": [92.5, 93.8, 112.8, 112.9, 118.6, 128.6], "iao_charge": 1.38, "iao_charge_in_the_clean_stack": 1.33}, {"atom": "Al20", "bonds_angstrom": {"O188": 1.784, "O95": 1.789, "O70": 1.863, "O81": 1.9, "O180": 2.186}, "iao_charge": 1.38, "iao_charge_in_the_clean_stack": 1.32}, {"atom": "O175", "bonds_angstrom": {"Al30": 1.753, "Al25": 1.849, "Al36": 1.994}, "bond_angles_degrees": [90.1, 104.5, 136.9], "iao_charge": -0.92, "iao_charge_in_the_clean_stack": -0.85}, {"atom": "Al38", "bonds_angstrom": {"O98": 1.74, "O70": 1.741, "O96": 1.777, "O81": 1.826}, "bond_angles_degrees": [92.1, 99.3, 111.1, 111.8, 116.7, 125.9], "iao_charge": 1.36, "iao_charge_in_the_clean_stack": 1.34}], "distances_across_the_defect_angstrom": {"Al13–Al30": 3.47, "Al2–Al30": 5.04, "Al13–Al2": 5.46}, "new_bonds_angstrom": {"Al2–O110": 1.84, "Al2–O166": 2.11, "Al6–O62": 2.21, "Al13–O98": 2.25, "Al13–O128": 1.75, "Al15–O115": 2.13, "Al15–O217": 1.88, "Al18–O92": 1.87, "Al20–O180": 2.19, "Al22–O54": 2.17, "Al26–O188": 2.07, "Al34–O188": 2.12, "Al38–O81": 1.83, "Al45–O106": 2.04, "Al52–O71": 1.83, "H236–H237": 0.75}, "broken_bonds_angstrom": {"Al20–O175": 3.24, "Al38–O128": 2.97, "Al45–O71": 2.73, "Al49–O188": 3.89}, "largest_move_of_a_host_atom_angstrom": {"within 5 Å": 1.68, "beyond": 1.09}, "included_correction_for_periodic_images_eV": 0.3, "near_atoms_angstrom": {"H237": [0.35, -0.36, 0.16], "H236": [0.26, -0.1, 0.86], "O177": [1.83, 0.21, -1.56], "O71": [-2.01, -0.96, -1.04], "O224": [-0.05, 1.67, 2.08], "Al2": [0.8, -2.34, 1.14], "O62": [-0.7, -2.65, 0.11], "O178": [-2.39, -0.07, 1.51], "Al52": [-2.23, -1.61, 0.66], "Al30": [1.99, 1.94, -1.24], "O96": [0.87, 3.03, -0.34], "O72": [0.04, 1.15, -2.98], "O112": [1.96, -2.53, -0.27], "Al19": [2.56, -1.37, -1.46], "O166": [-0.13, -1.6, 2.88], "O54": [2.14, -1.48, 2.09], "Al13": [-0.03, 3.26, 1.24], "O218": [-1.77, 3.05, 1.02], "Al45": [-1.56, 0.5, -3.3], "O60": [3.59, 1.76, -0.45], "O86": [-2.14, 2.07], "Al36": [-0.06, 2.92, -3.15], "O175": [1.88, 2.91, -2.7], "O110": [0.51, -4.03, 1.82], "O188": [0.11, -3.73, -2.79], "Al38": [0.66, 4.71, -0.86], "O128": [1.04, 4.39, 2.07], "O98": [-0.62, 5.19, 0.23], "O81": [0.12, 4.8, -2.6], "O70": [1.93, -5.13, -1.12], "Al25": [2.29, 2.71, -4.49], "Al20": [1.46, -4.89, -2.91], "O180": [1.56, -3.88, -4.84], "O95": [3.17, -5.04, -3.42]}}, {"charge": "+1", "net_spin_moment_mu_B": 1, "atoms": [{"atom": "H236", "bonds_angstrom": {"H237": 0.761}, "iao_charge": 0.05}, {"atom": "H237", "bonds_angstrom": {"H236": 0.761}, "iao_charge": 0.01}, {"atom": "Al13", "bonds_angstrom": {"O218": 1.789, "O96": 1.806, "O224": 1.81}, "bond_angles_degrees": [85.9, 107.5, 108.3], "iao_charge_in_the_clean_stack": 1.37}, {"atom": "Al2", "bonds_angstrom": {"O54": 1.762, "O112": 1.768, "O62": 1.804, "O110": 1.849}, "bond_angles_degrees": [94.7, 99.1, 103.0, 108.5, 112.5, 138.7], "iao_charge": 1.35, "iao_charge_in_the_clean_stack": 1.37}, {"atom": "Al30", "bonds_angstrom": {"O177": 1.736, "O175": 1.795, "O60": 1.799, "O96": 1.8}, "bond_angles_degrees": [93.9, 98.1, 109.6, 116.9, 118.8, 121.0], "iao_charge": 1.35, "iao_charge_in_the_clean_stack": 1.33}], "distances_across_the_defect_angstrom": {"Al13–Al30": 3.13, "Al13–Al2": 4.24, "Al2–Al30": 4.95}, "new_bonds_angstrom": {"Al18–O92": 2.19, "H236–H237": 0.76}, "largest_move_of_a_host_atom_angstrom": {"within 5 Å": 1.14, "beyond": 0.27}, "hirshfeld_spins": {"Al13": 0.51}, "hyperfine_couplings_MHz": [{"atom": "Al13", "isotope": "Al-27", "isotropic": 1348.3, "principal_values": [1304.6, 1305.0, 1435.4]}, {"atom": "H236", "isotope": "H-1", "isotropic": 119.2, "principal_values": [116.3, 117.0, 124.3]}, {"atom": "O96", "isotope": "O-17", "isotropic": -70.5, "principal_values": [-82.7, -64.6, -64.2]}, {"atom": "O218", "isotope": "O-17", "isotropic": -47.6, "principal_values": [-60.3, -41.4, -41.0]}], "localised_orbitals": [{"eV": 2.71, "spin": "up", "filling": 1.0, "share_on_the_near_atoms": 0.78, "largest_shares": {"Al13": 0.48, "H237": 0.11}}, {"eV": 5.22, "spin": "down", "filling": 0.0, "share_on_the_near_atoms": 0.49, "largest_shares": {"Al13": 0.26, "H237": 0.06, "O218": 0.05, "O96": 0.05}}], "included_correction_for_periodic_images_eV": 0.15}, {"charge": "0", "net_spin_moment_mu_B": 0, "atoms": [{"atom": "H236", "bonds_angstrom": {"Al2": 1.587}, "iao_charge": -0.24}, {"atom": "H237", "bonds_angstrom": {"Al13": 1.536}, "iao_charge": -0.21}, {"atom": "Al13", "bonds_angstrom": {"H237": 1.536, "O218": 1.778, "O96": 1.779, "O224": 1.782}, "bond_angles_degrees": [89.2, 106.0, 106.1, 109.5, 121.5, 123.0], "iao_charge_in_the_clean_stack": 1.37}, {"atom": "Al2", "bonds_angstrom": {"H236": 1.587, "O112": 1.768, "O54": 1.783, "O110": 1.841}, "bond_angles_degrees": [101.2, 103.8, 111.3, 112.2, 113.4, 114.0], "iao_charge": 1.18, "iao_charge_in_the_clean_stack": 1.37}, {"atom": "Al30", "bonds_angstrom": {"O177": 1.728, "O60": 1.783, "O175": 1.788, "O96": 1.788}, "bond_angles_degrees": [94.9, 98.7, 109.9, 116.1, 117.8, 120.6], "iao_charge": 1.36, "iao_charge_in_the_clean_stack": 1.33}, {"atom": "O62", "bonds_angstrom": {"Al34": 1.76, "Al52": 1.811, "Al6": 1.92}, "bond_angles_degrees": [97.7, 111.2, 151.0], "iao_charge": -0.9, "iao_charge_in_the_clean_stack": -0.9}, {"atom": "Al37", "bonds_angstrom": {"O101": 1.688, "O221": 1.781, "O99": 1.815, "O100": 1.856}, "bond_angles_degrees": [84.3, 93.1, 95.8, 121.5, 123.3, 128.2], "iao_charge": 1.38, "iao_charge_in_the_clean_stack": 1.35}, {"atom": "O197", "bonds_angstrom": {"Si155": 1.629, "Al27": 1.727}, "bond_angles_degrees": [162.4], "iao_charge_in_the_clean_stack": -0.89}], "distances_across_the_defect_angstrom": {"Al13–Al30": 3.07, "Al13–Al2": 4.12, "Al2–Al30": 4.81}, "new_bonds_angstrom": {"Al2–O110": 1.84, "Al2–H236": 1.59, "Al3–O74": 2.11, "Al6–O62": 1.92, "Al13–H237": 1.54, "Al18–O92": 2.07, "Al22–O54": 2.22}, "broken_bonds_angstrom": {"Al2–O62": 2.91, "Al37–O197": 2.99}, "largest_move_of_a_host_atom_angstrom": {"within 5 Å": 1.27, "beyond": 0.55}, "localised_orbitals": [{"eV": 0.37, "spin": "both", "filling": 1.0, "share_on_the_near_atoms": 0.91, "largest_shares": {"H237": 0.38, "H236": 0.12, "O72": 0.1, "Al13": 0.07}}], "included_correction_for_periodic_images_eV": 0.0}], "hydrogen's_vibrations_in_r²SCAN": {"charge": "+2", "stretches_with_only_that_bond's_atoms_moving_per_cm": [{"bond": "H236–H237", "length_angstrom": 0.751, "with_H": {"harmonic": 4261, "anharmonic_fundamental": 4015}, "with_D": {"harmonic": 3014, "anharmonic_fundamental": 2890}}], "harmonic_modes_of_its_H_with_all_other_atoms_held_per_cm": [349, 404, 482, 518, 696, 4265], "their_zero_point_energy_eV": {"H": 0.416, "D": 0.294}}, "higher_forms_with_the_passivant": {"charge +4": {"r²SCAN": [{"eV_higher": 0.27, "net_spin_moment_mu_B": 0, "new_bonds_angstrom": {"Al2–O110": 1.82, "Al4–O196": 1.94, "Al13–O178": 1.84, "Al16–O123": 2.1, "Al18–O92": 2.0, "Al36–O89": 1.93, "O72–H236": 0.97, "O178–H237": 0.99}, "broken_bonds_angstrom": {"Al4–O178": 3.24, "Al8–O178": 3.33, "Al36–O175": 3.06, "Al47–O116": 2.87}}, {"eV_higher": 0.57, "net_spin_moment_mu_B": 0, "new_bonds_angstrom": {"Al2–O166": 2.22, "Al4–O196": 1.99, "Al13–O178": 1.67, "Al18–O92": 1.9, "Al22–O54": 2.17, "O72–H237": 1.0, "O128–H236": 1.05}, "broken_bonds_angstrom": {"Al4–O178": 3.22, "Al8–O178": 3.11, "Al18–O177": 2.72, "Al47–O116": 2.71}}, {"eV_higher": 1.89, "net_spin_moment_mu_B": 0, "new_bonds_angstrom": {"Al2–O110": 1.83, "Al4–O196": 1.83, "Al13–O178": 1.68, "Al16–O123": 2.15, "Al36–O89": 1.92, "O96–H236": 1.0, "O224–H237": 0.99}, "broken_bonds_angstrom": {"Al4–O178": 3.24, "Al4–O224": 2.9, "Al8–O178": 2.88, "Al36–O175": 3.0, "Al47–O116": 2.61}}]}, "charge +3": {"r²SCAN": [{"eV_higher": 0.23, "net_spin_moment_mu_B": 1, "new_bonds_angstrom": {"Al18–O92": 1.97, "O128–H236": 1.07, "O177–H237": 0.99}, "broken_bonds_angstrom": {"Al18–O177": 2.66}}, {"eV_higher": 0.49, "net_spin_moment_mu_B": 1, "new_bonds_angstrom": {"Al18–O92": 1.99, "O57–H236": 1.03, "O177–H237": 0.99}, "broken_bonds_angstrom": {"Al18–O177": 2.6}}, {"eV_higher": 0.92, "net_spin_moment_mu_B": 1, "new_bonds_angstrom": {"Al2–O110": 1.86, "Al2–O166": 2.15, "Al4–O196": 1.88, "Al13–O178": 1.81, "Al18–O92": 1.95, "O96–H237": 1.02, "O177–H236": 0.98}, "broken_bonds_angstrom": {"Al4–O178": 3.2, "Al4–O224": 2.74, "Al13–O96": 2.84, "Al18–O177": 2.76}}, {"eV_higher": 1.11, "net_spin_moment_mu_B": 1, "new_bonds_angstrom": {"Al2–O110": 1.86, "Al13–O178": 1.8, "Al16–O123": 2.28, "Al18–O92": 2.18, "O96–H236": 1.01, "O224–H237": 0.99}, "broken_bonds_angstrom": {"Al4–O178": 3.17, "Al4–O224": 2.91, "Al13–O96": 2.79}}, {"eV_higher": 1.5, "net_spin_moment_mu_B": 1, "new_bonds_angstrom": {"Al2–O110": 1.82, "Al16–O123": 2.25, "Al18–O92": 2.22, "O54–H236": 0.97, "O57–H237": 1.04}, "broken_bonds_angstrom": {"Al36–O175": 2.34}}]}, "charge +2": {"HSE06": [{"eV_higher": 0.06, "net_spin_moment_mu_B": 0, "new_bonds_angstrom": {"Al2–O110": 1.84, "Al2–O166": 2.23, "Al3–O74": 2.06, "Al13–H236": 1.56, "Al15–O217": 1.92, "Al18–O92": 1.92, "Al22–O54": 2.19, "Al34–O188": 1.89, "Al37–O190": 2.18, "Al52–O71": 1.94, "O71–H237": 1.0}, "broken_bonds_angstrom": {"Al20–O175": 2.94, "Al37–O197": 3.29, "Al45–O71": 2.94, "Al49–O188": 3.43}}], "r²SCAN": [{"eV_higher": 0.2, "net_spin_moment_mu_B": 0, "new_bonds_angstrom": {"Al2–O110": 1.84, "Al2–O166": 2.25, "Al13–H236": 1.56, "Al18–O92": 1.93, "Al22–O54": 2.18, "Al34–O188": 1.9, "Al52–O71": 1.94, "O71–H237": 1.01}, "broken_bonds_angstrom": {"Al20–O175": 2.91, "Al45–O71": 2.92, "Al49–O188": 3.42}}, {"eV_higher": 0.25, "net_spin_moment_mu_B": 0, "new_bonds_angstrom": {"Al13–H236": 1.57, "Al16–O123": 2.26, "Al18–O92": 1.98, "O72–H237": 1.0}}, {"eV_higher": 0.35, "net_spin_moment_mu_B": 0, "new_bonds_angstrom": {"Al2–O110": 1.87, "Al3–O74": 2.07, "Al4–O196": 1.86, "Al4–O206": 1.86, "Al13–O178": 1.78, "Al13–H237": 1.62, "Al18–O92": 2.22, "Al36–O89": 2.01, "Al44–O175": 2.19, "O96–H236": 1.03}, "broken_bonds_angstrom": {"Al4–O178": 4.13, "Al4–O207": 2.78, "Al4–O224": 2.98, "Al8–O116": 2.55, "Al13–O96": 3.2, "Al36–O175": 3.18, "Al37–O197": 3.04, "Al39–O206": 2.95}}, {"eV_higher": 0.43, "net_spin_moment_mu_B": 0, "new_bonds_angstrom": {"Al2–O110": 1.83, "Al2–O166": 2.16, "Al3–O74": 2.04, "Al13–H237": 1.57, "Al15–O217": 1.97, "Al18–O92": 1.8, "Al22–O54": 2.11, "Al34–O188": 1.99, "Al37–O190": 2.13, "Al45–O106": 2.04, "O177–H236": 1.01}, "broken_bonds_angstrom": {"Al18–O177": 2.93, "Al20–O175": 3.08, "Al37–O197": 3.32, "Al45–O71": 2.54, "Al49–O188": 3.54}}, {"eV_higher": 0.49, "net_spin_moment_mu_B": 0, "new_bonds_angstrom": {"Al2–O166": 2.29, "Al13–H236": 1.56, "Al15–O217": 1.93, "Al18–O92": 2.01, "Al34–O188": 1.86, "O71–H237": 1.0}, "broken_bonds_angstrom": {"Al20–O175": 2.75, "Al34–O71": 2.53, "Al49–O188": 3.22}}, {"eV_higher": 0.66, "net_spin_moment_mu_B": 0, "new_bonds_angstrom": {"Al2–O110": 1.84, "Al13–H236": 1.57, "Al18–O92": 2.0, "O177–H237": 1.02}, "broken_bonds_angstrom": {"Al18–O177": 2.48}}, {"eV_higher": 0.88, "net_spin_moment_mu_B": 0, "new_bonds_angstrom": {"Al13–H236": 1.79, "Al18–O92": 2.09, "H236–H237": 0.79}}, {"eV_higher": 0.98, "net_spin_moment_mu_B": 0, "new_bonds_angstrom": {"Al2–O110": 1.83, "Al13–O178": 1.99, "Al13–H236": 1.57, "Al15–O217": 2.28, "Al18–O92": 2.23, "Al19–O106": 2.02, "O224–H237": 0.98}, "broken_bonds_angstrom": {"Al4–O224": 2.72, "Al8–O178": 2.99, "Al47–O116": 2.91}}, {"eV_higher": 1.16, "net_spin_moment_mu_B": 0, "new_bonds_angstrom": {"Al13–H236": 1.54, "Al16–O123": 2.26, "Al36–O89": 2.04, "O224–H237": 0.98}, "broken_bonds_angstrom": {"Al4–O178": 2.93, "Al4–O224": 2.84, "Al36–O175": 3.08}}, {"eV_higher": 3.12, "net_spin_moment_mu_B": 0, "new_bonds_angstrom": {"Al2–Al13": 2.66, "O54–H236": 0.98, "O128–H237": 1.0}, "broken_bonds_angstrom": {"Al36–O175": 2.3}}, {"eV_higher": 3.75, "net_spin_moment_mu_B": 0, "new_bonds_angstrom": {"Al4–O196": 2.11, "Al13–O178": 1.79, "Al36–O89": 2.03, "Al44–O175": 2.14, "O96–H237": 1.02, "O128–H236": 1.01}, "broken_bonds_angstrom": {"Al4–O178": 3.08, "Al13–O96": 2.99, "Al36–O175": 3.22}}]}, "charge +1": {"HSE06": [{"eV_higher": 0.07, "net_spin_moment_mu_B": 1, "new_bonds_angstrom": {"Al13–H237": 1.68, "Al18–O92": 2.13, "H236–H237": 0.98}}], "r²SCAN": [{"eV_higher": 0.03, "net_spin_moment_mu_B": 1, "new_bonds_angstrom": {"Al13–H237": 1.68, "Al18–O92": 2.14, "H236–H237": 0.96}}, {"eV_higher": 0.17, "net_spin_moment_mu_B": 1, "new_bonds_angstrom": {"Al2–O110": 1.84, "Al2–O166": 2.27, "Al5–O89": 2.09, "Al13–H236": 1.57, "Al15–O217": 1.93, "Al18–O92": 1.99, "Al22–O54": 2.19, "Al34–O188": 1.9, "Al52–O71": 1.94, "O71–H237": 1.0}, "broken_bonds_angstrom": {"Al20–O175": 2.88, "Al37–O197": 2.77, "Al45–O71": 3.09, "Al49–O188": 3.32}}]}, "charge 0": {"r²SCAN": [{"eV_higher": 0.05, "net_spin_moment_mu_B": 0, "new_bonds_angstrom": {"Al2–O110": 1.84, "Al2–H236": 1.59, "Al13–H237": 1.53, "Al18–O92": 2.09, "Al22–O54": 2.22}, "broken_bonds_angstrom": {"Al2–O62": 2.87}}, {"eV_higher": 0.36, "net_spin_moment_mu_B": 0, "new_bonds_angstrom": {"Al2–O110": 2.08, "Al2–H236": 1.69, "Al13–H237": 1.55, "Al18–O92": 2.19, "Al22–O54": 2.13}}, {"eV_higher": 0.42, "net_spin_moment_mu_B": 0, "new_bonds_angstrom": {"Al2–H237": 1.64, "Al13–H236": 1.56}}, {"eV_higher": 3.79, "net_spin_moment_mu_B": 0, "new_bonds_angstrom": {"Al2–O110": 1.87, "Al13–H237": 1.57, "Al30–Al44": 2.72, "O177–H236": 1.0}, "broken_bonds_angstrom": {"Al8–O77": 2.69}}, {"eV_higher": 4.79, "net_spin_moment_mu_B": 0, "new_bonds_angstrom": {"Al2–Al30": 2.58, "Al5–O89": 2.09, "Al13–Al33": 2.42, "Al13–O58": 1.83, "Al13–O125": 1.77, "O96–H237": 1.01, "O128–H236": 1.01}, "broken_bonds_angstrom": {"Al8–O116": 2.66, "Al9–O125": 2.93, "Al13–O96": 4.1, "Al13–O224": 3.95, "Al30–O175": 3.18, "Al33–O58": 2.76}}, {"eV_higher": 5.68, "net_spin_moment_mu_B": 0, "new_bonds_angstrom": {"Al2–Al30": 2.52, "Al5–O89": 2.03, "Al13–Al33": 2.43, "Al13–O58": 1.83, "Al13–O125": 1.76, "Al16–O123": 2.22, "Al30–O57": 1.98, "Al51–O73": 2.11, "O96–H236": 1.0, "O177–H237": 0.97}, "broken_bonds_angstrom": {"Al8–O116": 2.55, "Al9–O125": 2.79, "Al13–O96": 4.29, "Al13–O224": 3.92, "Al30–O175": 3.87, "Al30–O177": 2.59, "Al33–O58": 2.65}}, {"eV_higher": 6.06, "net_spin_moment_mu_B": 0, "new_bonds_angstrom": {"Al2–Al30": 2.71, "Al5–O89": 2.03, "Al13–Al33": 2.74, "O177–H236": 0.99, "O224–H237": 0.98}, "broken_bonds_angstrom": {"Al13–O224": 2.97, "Al30–O175": 3.22, "Al37–O197": 2.64}}, {"eV_higher": 6.57, "net_spin_moment_mu_B": 0, "new_bonds_angstrom": {"Al2–Al30": 2.61, "Al5–O89": 1.96, "Al33–O113": 2.19, "Al51–O73": 2.07, "O54–H236": 0.98, "O128–H237": 1.35}, "broken_bonds_angstrom": {"Al13–O224": 2.76, "Al30–O175": 3.19, "Al37–O197": 2.7}}]}}, "run_times": ["r²SCAN relaxation in our DFT code, 57 runs (234 to 236 atoms): 40 to 297 s each on 16 vCPUs (AMD EPYC, Intel Xeon).", "search of the defect's forms with the learned potential PET-MAD, 6 runs (234 to 236 atoms): 299 to 861 s each on 16 vCPUs (AMD EPYC, Intel Xeon).", "r²SCAN single point with a search for lower states in our DFT code, 9 runs (234 to 236 atoms): 67 to 192 s each on 16 vCPUs (AMD EPYC, Intel Xeon).", "r²SCAN rough single points on the proposed forms in our DFT code, 20 runs (234 to 236 atoms): 33 to 114 s each on 16 vCPUs (AMD EPYC, AMD EPYC 9755, Intel Xeon, Intel Xeon 6975P-C).", "relaxations with a learned potential, and not DFT, 24 runs (234 to 236 atoms): 4 to 23 s each on one shared H100.", "HSE06 relaxation in our DFT code, 5 runs (235 to 236 atoms): 15 to 19 s each on one H200.", "HSE06 single point with a search for lower states in our DFT code, 2 runs (235 to 236 atoms): 25 to 34 s each on one H200.", "HSE06 relaxation in our DFT code, 5 runs (234 atoms): 241 to 976 s each on 16 vCPUs (AMD EPYC, Intel Xeon).", "HSE06 single point with a search for lower states in our DFT code, 5 runs (234 atoms): 904 to 1,206 s each on 16 vCPUs (Intel Xeon).", "HISS single point with a search for lower states in our DFT code, 5 runs (234 atoms): 616 to 866 s each on 16 vCPUs (AMD EPYC, Intel Xeon).", "HISS single point with a search for lower states in our DFT code (235 atoms): 36 s on one H200.", "TASK single point with a search for lower states in our DFT code, 6 runs (234 to 235 atoms): 71 to 263 s each on 16 vCPUs (AMD EPYC, Intel Xeon).", "r²SCAN relaxation in our DFT code, 51 runs (235 to 236 atoms): 9 to 20 s each on one H100.", "r²SCAN single point with a search for lower states in our DFT code, 6 runs (236 atoms): 10 to 12 s each on one H100.", "HSE06 relaxation in our DFT code, 8 runs (236 atoms): 14 to 22 s each on one H100.", "HSE06 single point with a search for lower states in our DFT code, 7 runs (236 atoms): 26 to 35 s each on one H100.", "HISS single point with a search for lower states in our DFT code, 5 runs (236 atoms): 40 to 42 s each on one H100.", "TASK single point with a search for lower states in our DFT code, 5 runs (236 atoms): 10 to 12 s each on one H100.", "r²SCAN displacements of hydrogen in our DFT code (236 atoms): 550 s on 16 vCPUs (AMD EPYC 9755)."]}